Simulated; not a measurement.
{"formula": "MnSb2S4", "space_group": "C2/m", "property": "altermagnetism and spin splitting", "method": {"name": "r²SCAN+rVV10", "program": "dft", "known_error": "Its classing of a given order agreed with a second analysis for all 137 antiferromagnets in our tests, so it is as sure as the calculated order and structure."}, "notes": ["The values leave out spin–orbit coupling.", "The remaining notes are on the crystal's structure and ground state.", "A non-collinear magnetic order, of which none was calculated, may be lower.", "Without a U, the gap in r²SCAN+rVV10 of a compound with moments on an open d shell can be several times too narrow.", "r²SCAN+rVV10 can choose the wrong magnetic order, or give one to a crystal that really has none."], "values": {"is_altermagnet": false, "largest_spin_moment_within_a_sphere_μB": 4.31}, "structure": {"cell": {"a": 12.557, "b": 3.802, "c": 15.074, "beta": 113.93}, "sites": [["Mn", "2a", 0, 0, 0], ["Mn", "2c", 0, 0, 0.5], ["Sb", "4i", 0.2313, 0, 0.3736], ["Sb", "4i", 0.3547, 0, 0.1305], ["S", "4i", 0.0069, 0, 0.1674], ["S", "4i", 0.1608, 0, 0.6724], ["S", "4i", 0.3442, 0, 0.9624], ["S", "4i", 0.3876, 0, 0.5411]], "relaxed_in": "r²SCAN+rVV10", "starting_structure": "a calculated one from the Materials Project"}, "ground_state": {"method": "r²SCAN+rVV10", "program": "dft", "energy_above_hull_meV_per_atom": 2, "magnetic_order": "antiferromagnetic"}, "notes_on_the_results": {"notes": ["In the calculated order, spins are opposed in all of the Mn1–Mn1 pairs at 3.80 Å and in all of the Mn2–Mn2 pairs at 3.80 Å. An element's sites are numbered as they come in the structure. The real crystal's pattern can be another.", "It isn't an altermagnet, since a translation takes one spin's atoms to the other's, which makes the two spins' bands the same at every k-point. None of the orders that were searched is one."]}}